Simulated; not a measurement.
{"formula": "SrCaPtGa", "space_group": "Amm2", "property": "plasma frequency and Fermi velocity", "method": {"name": "r²SCAN", "program": "The DFT code and BoltzTraP2 26.3.1", "known_error": "In our tests on 28 metals, its plasma frequencies missed the measured ones by 13% in the median and were mostly too high, most of all in the magnets Fe and FeSn, at 1.7 and 2.6 times the measured."}, "notes": ["BoltzTraP2 interpolated the bands from 335 irreducible k-points. The sums over the Fermi surface are at 300 K, without spin–orbit coupling. The plasma frequency is Drude's, unscreened. All electrons are taken to have one mean free path λ, which isn't calculated. Correlations that make electrons heavier are left out."], "values": {"plasma_frequency_eV": 4.08, "rms_fermi_velocity_1e5_m_per_s": 5.49, "resistivity_times_mean_free_path_1e-16_ohm_m2": 17.7, "lowest_plasma_frequency_eV": 2.44, "highest_plasma_frequency_eV": 5.36, "resistivity_times_mean_free_path_along_best_axis_1e-16_ohm_m2": 10.9, "resistivity_times_mean_free_path_along_worst_axis_1e-16_ohm_m2": 44.9}, "structure": {"cell": {"a": 4.365, "b": 4.43, "c": 11.191}, "sites": [["Sr", "2a", 0, 0, 0], ["Ca", "2b", 0.5, 0, 0.284], ["Pt", "2b", 0.5, 0, 0.5965], ["Ga", "2a", 0, 0, 0.7061]], "relaxed_in": "r²SCAN", "starting_structure": "a calculated one from the Alexandria database"}, "ground_state": {"method": "r²SCAN", "program": "dft", "energy_above_hull_meV_per_atom": 52, "magnetic_order": "none"}, "notes_on_the_results": {"notes": ["The plasma frequency is 5.36 eV along a, 3.89 along b and 2.44 along c, with a root mean square of 4.08. On their own k-mesh, these sums have 0.57 states per eV and atom at the Fermi level.", "The resistivity times λ is 10.9 × 10⁻¹⁶ Ω m² along a, 17.9 along b and 44.9 along c, with a harmonic mean of 17.7."]}, "run_times": {"this_property": ["r²SCAN single point with band energies, 3 runs (4 atoms, 400 k-points): from 19 s (bands at 335 k-points) to 38 s (bands at 320 k-points) on 4 vCPUs (AMD EPYC), summing to 77 s.", "BoltzTraP2, band interpolation and Boltzmann transport, 2 runs (4 atoms, 4 bands): 6 s (136 irreducible k-points) and 6 s (335 irreducible k-points) on 4 vCPUs (AMD EPYC).", "Together these used 5.9 vCPU-minutes."]}}